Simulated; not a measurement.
{"formula": "LaAg", "space_group": "Pm-3m", "property": "Bader charges", "method": {"name": "r²SCAN, with Bader's analysis of the density", "program": "our DFT code", "known_error": "In our tests on over 100 crystals, our DFT code's and VASP's mean charges of an element differed by 0.01 e in the median, and by about 0.3 e at most, in perchlorates, where our DFT code's match a calculation with all the electrons."}, "notes": ["A Bader charge is not an oxidation state: in a salt it's usually smaller, and in an alloy it also counts how the atoms share the space.", "Our own script averages the atoms' charges, and gives any maximum of the density on a bond between two like atoms of a non-metal or metalloid to those atoms.", "Electrons between the atoms, as in an electride, count as an atom's unless the density has a maximum there.", "The remaining notes are on the crystal's structure and ground state.", "A real form can lie above another if it is made at high pressure or temperature. DFT can also misrank two forms, as r²SCAN puts rutile above anatase, and hcp Co above bcc."], "caution": "The crystal's structure or ground state is in some doubt; see the notes after the results.", "structure": {"cell": {"a": 3.816}, "sites": [["La", "1a", 0, 0, 0], ["Ag", "1b", 0.5, 0.5, 0.5]], "relaxed_in": "r²SCAN", "starting_structure": "a calculated one from the Materials Project"}, "values": {"mean_charges_e": {"La": 1.32, "Ag": -1.32}, "mean_basin_volumes_Å3": {"La": 25.0, "Ag": 30.6}}, "ground_state": {"method": "r²SCAN", "program": "our DFT code", "energy_above_hull_meV_per_atom": 8, "magnetic_order": "none"}, "notes_on_the_results": {"notes": ["The remaining notes are on the crystal's structure and ground state.", "The crystal lies 8 meV per atom above another structure of this formula, one built by analogy with a form of LaAu, in space group Pnma."]}, "run_times": {"this_property": ["Our DFT code, r²SCAN single point with Bader charges (2 atoms, 4,000 k-points): 3 s on 4 vCPUs (AMD EPYC)."]}}